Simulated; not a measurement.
{"step": "SiClI2* → SiI2* + Cl*", "face": "Ti₅Si₃(0001)", "about": "Part of a network of reactions for the thermal atomic layer deposition of Ti5Si3 on itself. The slab was cut from the crystal at rev-vdW-DF2's lattice (a = 7.444, c = 5.105 Å), and is 7.7 Å thick, with its lowest 53% of atoms held and Si and Ti outermost. In rev-vdW-DF2 it had the lowest surface energy of 13 endings of 3 low-index faces that aren't polar, each in its smallest cell, at chemical potentials midway between those of the film's equilibria with its two neighbouring solids. It's a magnet in rev-vdW-DF2, with up to 0.3 μB on an atom, and the learned potentials that proposed its structures take no spin. In rev-vdW-DF2's tests of this slab with Cl, CO and an adatom, a finer k-mesh than the energies' moved an energy of adsorption by up to 0.005 eV (0.2%), and more held layers by 0.08 eV (3.8%), where the percentages are of those energies' mean size. The moments lie in the slab's held underside, and the calculated crystal has none. They vary by a few μB a cell with the method and the k-mesh, at little cost in energy. r²SCAN+rVV10 would make the clean slab a stronger magnet, and 10 meV an atom lower than without spin, but that state isn't used.", "method": "Plane-wave PAW DFT in our DFT code. rev-vdW-DF2 made the structures and vibrations, from starts that learned potentials proposed, and r²SCAN+rVV10, optB88-vdW and RPBE are single points on those structures. optB88-vdW is close kin to rev-vdW-DF2, so their agreement shows little, and RPBE has no dispersion, so it binds large fragments too weakly. A star marks what is adsorbed. Each fragment is alone in its cell on a clean face, where a film that grows is crowded and rough. Energies are electronic, with no zero-point energy unless they say so. The slab is Ti54Si36, with its lowest 48 atoms held, in a cell of 1.44 nm² by 25 Å, with a dipole correction. Its k-mesh is 2×2 shifted for structures and 3×3 shifted for energies, which are extrapolated from a Gaussian smearing of 0.2 eV. Each energy had a search for lower electronic states. rev-vdW-DF2's also tested for a magnet, and the other methods have spin only where it found one. Wavenumbers are with the slab held still, so by the reduced mass the stretch of a bond to one of its atoms is too low, by up to about half where that atom is much the lighter. Reactants and products are each at their lowest found, and apart, from runs that aren't among those timed here. Atoms count as bonded within 1.22 times the sum of their covalent radii plus 0.1 Å, and hollows of different stacking aren't told apart.", "search": "The learned potential PET-MAD began 18 scans and 40 guesses with the bonds half made, and refined the lowest, which it also tried at 24 other places. Another learned potential climbed from 32 copies of the lowest tops. DFT tried 3 of the lowest paths, and a lower one may exist. Moves between sites and conformers are taken to be faster than the step. One calculator jumped between all these structures, which is the likely cause of any warning on its trajectory's energy.", "known_errors": ["Against 15 barriers of small molecules on Ru, Rh, Ir and NiAl, derived from measurements (three are those of functionals that match molecular beams, one of them RPBE), the mean absolute error was 0.41 eV (46% of the mean size) in rev-vdW-DF2, 0.50 (55%) in r²SCAN+rVV10, 0.35 (39%) in optB88-vdW and 0.16 (18%) in RPBE. On average rev-vdW-DF2 put the 7 from the gas 0.56 eV (77%) too low, the 5 splittings on the surface 0.29 eV (31%) too low and the 3 recombinations 0.28 eV (22%) too high. In rev-vdW-DF2, 29 differences between them of over 0.2 eV (0.87 on average) were 58% off, and 86% had the right sign. So rev-vdW-DF2 missed our pass mark (0.2 eV and 25%, with differences under 50% off and 85% right in sign). RPBE met it. Trends between faces are barely tested. No measured case had a halogen, a precursor or a large ligand, or was on Mo or a silicide.", "A random 162 steps were searched again on PET-MAD alone, about three times as hard and from another seed. In rev-vdW-DF2 its top was over 0.1 eV lower (about 14% of a typical barrier) in 24, and that much higher in 11. Only 10 of the lower ones were converged saddles that lead to the products, and those were at most 0.5 eV lower.", "As a test of the program alone, VASP made r²SCAN+rVV10 single points on the same structures for 1099 steps of smaller fragments without spin. Its barriers differed from our DFT code's by a mean 0.004 eV (0.6% of their mean size), and by at most 0.03."], "outcome": "The top is a saddle that was converged on DFT's forces, with a negative curvature along its mode. DFT relaxations from its two sides gave the structures before and after it. Those could stop at 0.05 eV/Å, so either may be a shelf and no true minimum. The Cl–Si distance is already 3.01 Å in the minimum before this saddle, which is past what counts as a bond. ", "reaction_energy_eV": {"rev-vdW-DF2": -1.47, "r²SCAN+rVV10": -1.5, "optB88-vdW": -1.47, "RPBE": -1.32, "range": "0.18 eV, 12% of their mean size (0.03 eV without RPBE)", "signs": "agree"}, "in_rev-vdW-DF2": {"apart": {"SiClI2*": "Cl to 1 Ti; Si to 3 Ti; I to 1 Ti (×2)", "Cl*": "Cl to 3 Ti", "SiI2*": "I to 1 Ti (×2); Si to 3 Ti"}, "along_the_path": {"before": {"eV_against_the_top_on_the_structures_mesh": -0.03, "parting_Cl1–Si2_Å": 3.01, "bonded": "Cl to 3 Ti; Si to 1 Si and 1 Ti; I to 1 Ti (×2)"}, "top": {"eV_against_the_top_on_the_structures_mesh": 0.0, "parting_Cl1–Si2_Å": 3.25, "bonded": "Cl to 3 Ti; Si to 1 Si; I to 1 Ti (×2)"}, "after": {"eV_against_the_top_on_the_structures_mesh": -2.01, "parting_Cl1–Si2_Å": 4.3, "bonded": "Cl to 3 Ti; Si to 3 Si and 2 Ti; I to 3 Ti; I to 1 Si and 1 Ti"}}, "at_the_top": {"bonds_to_the_slab_Å": {"Cl1–Ti(s)": [2.43, 2.48, 2.59], "Si2–Si(s)": [2.38], "I3–Ti(s)": [2.72], "I4–Ti(s)": [2.94]}, "own_bonds_Å": {"Si2–I3": 2.94, "Si2–I4": 2.73}, "bader_charge_e": -1.21, "bader_charges_e": {"Cl1": -0.73, "Si2": 0.38, "I3": -0.44, "I4": -0.42}, "work_function_eV": {"clean": 4.54, "with_it": 4.57}, "d_band_centre_of_the_bonded_atoms_when_clean_eV": 0.95, "moment_of_the_cell_μB": {"clean": 2.07, "with_it": 2.07}, "largest_move_of_a_slab_atom_Å": 0.32, "wavenumbers_cm-1": "37i 28 39 48 77 101 136 159 181 195 240 249", "structure_Å": "Cl1 0.00 0.00 1.53; Si2 -2.69 -1.72 2.14; I3 -5.33 -2.90 2.66; I4 -3.07 0.90 2.81; Ti(s) -0.21 -1.80 -0.17; Ti(s) -1.92 1.01 0.10; Ti(s) 1.37 0.97 -0.23; Si(s) -2.81 -1.43 -0.21; Ti(s) -5.07 -2.72 -0.04"}}, "notes": ["Past the top further bonds part, to give Cl* + 2 I* + Si*, so the path doesn't end at the equation's products, and any backward rate follows only from detailed balance."], "doubts": ["Some of these results are doubtful; see the notes after them."], "notes_on_the_results": {"doubts": ["SiClI2* has no spin in r²SCAN+rVV10, which would make the slab a stronger magnet. Its energy includes rev-vdW-DF2's change with spin less the clean slab's, of -0.01 eV.", "SiClI2* had the program's warning on its electronic state: unconfirmed state.", "Cl* has no spin in r²SCAN+rVV10, which would make the slab a stronger magnet. Its energy includes rev-vdW-DF2's change with spin less the clean slab's, of -0.03 eV.", "Cl* had the program's warning on its electronic state: unconfirmed state.", "SiI2* has no spin in r²SCAN+rVV10, which would make the slab a stronger magnet. Its energy includes rev-vdW-DF2's change with spin less the clean slab's, of -0.01 eV.", "SiI2* had the program's warning on its electronic state: unconfirmed state.", "The top has no spin in r²SCAN+rVV10, which would make the slab a stronger magnet. Its energy includes rev-vdW-DF2's change with spin less the clean slab's, of -0.01 eV.", "The top had the program's warning on its electronic state: unconfirmed state."]}, "run_times": ["a search for a fragment's poses with the learned potential PET-MAD (94 atoms): 716 s on 16 vCPUs (Intel Xeon).", "a search for a step's saddles with the learned potential PET-MAD (94 atoms): 731 s on 16 vCPUs (AMD EPYC).", "rev-vdW-DF2 search for a saddle and its ends in our DFT code, with the learned potential PET-MAD choosing the steps, 4 runs (94 atoms): 3,325 to 9,386 s each on 16 vCPUs (AMD EPYC, Intel Xeon).", "rev-vdW-DF2 relaxation of a slab in our DFT code (90 atoms): 360 s on 16 vCPUs (AMD EPYC).", "rev-vdW-DF2 single point on a slab in our DFT code, with a search for lower electronic states, 5 runs (90 to 94 atoms): 38 to 9,352 s each on 16 vCPUs (AMD EPYC, Intel Xeon).", "r²SCAN+rVV10 single point on a slab in our DFT code, with a search for lower electronic states, 2 runs (90 to 94 atoms): 260 to 334 s each on 16 vCPUs (Intel Xeon).", "optB88-vdW single point on a slab in our DFT code, with a search for lower electronic states, 2 runs (90 to 94 atoms): 889 to 1,036 s each on 16 vCPUs (AMD EPYC, Intel Xeon).", "RPBE single point on a slab in our DFT code, with a search for lower electronic states, 2 runs (90 to 94 atoms): 1,175 to 1,472 s each on 16 vCPUs (AMD EPYC, Intel Xeon).", "searches for saddles and their ends with a learned potential, and not DFT (94 atoms): 17 s on one shared H100.", "rev-vdW-DF2 relaxation of a held top in our DFT code, with the learned potential PET-MAD choosing the steps (94 atoms): 1,013 s on 16 vCPUs (Intel Xeon).", "rev-vdW-DF2 force constants of an adsorbate by finite differences in our DFT code (94 atoms): 1,577 s on 16 vCPUs (Intel Xeon)."]}